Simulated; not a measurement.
{"series": "NH₃ splitting across the bonds of amorphous ZrSiO₄", "what_changes": "the bond", "about": "These values are gathered from the members' own records, and the series may have further members that aren't given here. A pair of members is compared in the methods that have both. The methods disagree on it if two put it in opposite orders, each by more than any stated margin, and it's otherwise too close to tell if one is within that margin. Signs are counted likewise. A percentage is null where the mean size is within the margin. Agreement between methods doesn't show that they're right.", "quantities": [{"quantity": "the lowest top over the free gas, in eV", "methods_and_checks": ["Plane-wave PAW DFT in VASP 6.6.1, at Γ, in periodic amorphous cells with no surface, which a learned potential quenched or annealed and DFT relaxed. The learned potential PET-MAD searched the bonds, and r²SCAN+rVV10 repeated a few. The other methods are single points at its structures. A molecule H–Y splits across a bond M–X, to give M–Y and X–H. It reacts, with no second one to help it, and energies have no zero-point term. A top is a path's highest saddle, and its barrier counts from the lowest minimum found before it, inside the film. A lowest value is among the few bonds that DFT repeated, and a typical one is a mean over about three near the potential's median. Energies over the free gas include the strain of making room in a cell of fixed volume, which a surface would spare, and which can outweigh the bonds' own energies in a dense film or for a large molecule. At a metal, Y usually ends among several cations, of which M is only one and needn't be the nearest, so a film's different bonds can give much the same products. In a silicate X may have no second Si, so that the reaction there cuts no bridge between two Si. These reactions missed our thin check against measurements: the lowest energies of reaction were about 1.1 eV (530%) too low, the measured ones lay between our lowest and typical ones, and one of three orders was wrong. In small molecules all four functionals put such tops about 0.2 eV (15%) under CCSD(T)'s, so their agreement doesn't bound the error. A typical value is also unsure by about 0.2 eV (11 to 27%), from the choice of bonds. In films with a metal, a harder search moved values by up to 0.4 eV (about half their size), and a large molecule's typical ones by far more."], "members": [{"member": "Si–O", "note": "The path's own end is only 0.06 eV under its top, so the way on to the products' lowest form may pass higher.", "r²SCAN+rVV10": 0.04, "r²SCAN": 0.35, "rev-vdW-DF2": 0.2, "PBE0-D3(BJ)": 0.01}, {"member": "Zr–O", "note": "M and X stay bonded.", "r²SCAN+rVV10": 0.02, "r²SCAN": 0.32, "rev-vdW-DF2": 0.24, "PBE0-D3(BJ)": -0.08}], "agreement": {"margin": 0.1, "all methods": {"on_each_member's_sign": {"agree": 0, "disagree": 0, "too_close_to_tell": 2}, "on_each_pair's_order": {"agree": 0, "disagree": 0, "too_close_to_tell": 1}}, "r²SCAN against r²SCAN+rVV10": {"on_each_member's_sign": {"agree": 0, "disagree": 0, "too_close_to_tell": 2}, "on_each_pair's_order": {"agree": 0, "disagree": 0, "too_close_to_tell": 1}, "mean_difference": 0.305, "mean_absolute_difference_as_percent_of_the_mean_size": null, "mean_absolute_difference_in_changes_between_members_as_percent_of_their_mean_size": null}, "rev-vdW-DF2 against r²SCAN+rVV10": {"on_each_member's_sign": {"agree": 0, "disagree": 0, "too_close_to_tell": 2}, "on_each_pair's_order": {"agree": 0, "disagree": 0, "too_close_to_tell": 1}, "mean_difference": 0.19, "mean_absolute_difference_as_percent_of_the_mean_size": null, "mean_absolute_difference_in_changes_between_members_as_percent_of_their_mean_size": null}, "PBE0-D3(BJ) against r²SCAN+rVV10": {"on_each_member's_sign": {"agree": 0, "disagree": 0, "too_close_to_tell": 2}, "on_each_pair's_order": {"agree": 0, "disagree": 0, "too_close_to_tell": 1}, "mean_difference": -0.065, "mean_absolute_difference_as_percent_of_the_mean_size": null, "mean_absolute_difference_in_changes_between_members_as_percent_of_their_mean_size": null}}}, {"quantity": "the barrier at the bond with the lowest top, in eV", "methods_and_checks": ["Plane-wave PAW DFT in VASP 6.6.1, at Γ, in periodic amorphous cells with no surface, which a learned potential quenched or annealed and DFT relaxed. The learned potential PET-MAD searched the bonds, and r²SCAN+rVV10 repeated a few. The other methods are single points at its structures. A molecule H–Y splits across a bond M–X, to give M–Y and X–H. It reacts, with no second one to help it, and energies have no zero-point term. A top is a path's highest saddle, and its barrier counts from the lowest minimum found before it, inside the film. A lowest value is among the few bonds that DFT repeated, and a typical one is a mean over about three near the potential's median. Energies over the free gas include the strain of making room in a cell of fixed volume, which a surface would spare, and which can outweigh the bonds' own energies in a dense film or for a large molecule. At a metal, Y usually ends among several cations, of which M is only one and needn't be the nearest, so a film's different bonds can give much the same products. In a silicate X may have no second Si, so that the reaction there cuts no bridge between two Si. These reactions missed our thin check against measurements: the lowest energies of reaction were about 1.1 eV (530%) too low, the measured ones lay between our lowest and typical ones, and one of three orders was wrong. In small molecules all four functionals put such tops about 0.2 eV (15%) under CCSD(T)'s, so their agreement doesn't bound the error. A typical value is also unsure by about 0.2 eV (11 to 27%), from the choice of bonds. In films with a metal, a harder search moved values by up to 0.4 eV (about half their size), and a large molecule's typical ones by far more."], "members": [{"member": "Si–O", "note": "The path's own end is only 0.06 eV under its top, so the way on to the products' lowest form may pass higher.", "r²SCAN+rVV10": 1.17, "r²SCAN": 1.15, "rev-vdW-DF2": 1.28, "PBE0-D3(BJ)": 1.09}, {"member": "Zr–O", "note": "M and X stay bonded.", "r²SCAN+rVV10": 0.84, "r²SCAN": 0.85, "rev-vdW-DF2": 0.82, "PBE0-D3(BJ)": 0.79}], "agreement": {"margin": 0.1, "all methods": {"on_each_member's_sign": {"agree": 2, "disagree": 0}, "on_each_pair's_order": {"agree": 1, "disagree": 0}}, "r²SCAN against r²SCAN+rVV10": {"on_each_member's_sign": {"agree": 2, "disagree": 0}, "on_each_pair's_order": {"agree": 1, "disagree": 0}, "mean_difference": -0.005, "mean_absolute_difference_as_percent_of_the_mean_size": 1.5, "mean_absolute_difference_in_changes_between_members_as_percent_of_their_mean_size": 9.1}, "rev-vdW-DF2 against r²SCAN+rVV10": {"on_each_member's_sign": {"agree": 2, "disagree": 0}, "on_each_pair's_order": {"agree": 1, "disagree": 0}, "mean_difference": 0.045, "mean_absolute_difference_as_percent_of_the_mean_size": 6.5, "mean_absolute_difference_in_changes_between_members_as_percent_of_their_mean_size": 39.4}, "PBE0-D3(BJ) against r²SCAN+rVV10": {"on_each_member's_sign": {"agree": 2, "disagree": 0}, "on_each_pair's_order": {"agree": 1, "disagree": 0}, "mean_difference": -0.065, "mean_absolute_difference_as_percent_of_the_mean_size": 6.5, "mean_absolute_difference_in_changes_between_members_as_percent_of_their_mean_size": 9.1}}}, {"quantity": "the lowest energy of reaction, in eV", "methods_and_checks": ["Plane-wave PAW DFT in VASP 6.6.1, at Γ, in periodic amorphous cells with no surface, which a learned potential quenched or annealed and DFT relaxed. The learned potential PET-MAD searched the bonds, and r²SCAN+rVV10 repeated a few. The other methods are single points at its structures. A molecule H–Y splits across a bond M–X, to give M–Y and X–H. It reacts, with no second one to help it, and energies have no zero-point term. A top is a path's highest saddle, and its barrier counts from the lowest minimum found before it, inside the film. A lowest value is among the few bonds that DFT repeated, and a typical one is a mean over about three near the potential's median. Energies over the free gas include the strain of making room in a cell of fixed volume, which a surface would spare, and which can outweigh the bonds' own energies in a dense film or for a large molecule. At a metal, Y usually ends among several cations, of which M is only one and needn't be the nearest, so a film's different bonds can give much the same products. In a silicate X may have no second Si, so that the reaction there cuts no bridge between two Si. These reactions missed our thin check against measurements: the lowest energies of reaction were about 1.1 eV (530%) too low, the measured ones lay between our lowest and typical ones, and one of three orders was wrong. In small molecules all four functionals put such tops about 0.2 eV (15%) under CCSD(T)'s, so their agreement doesn't bound the error. A typical value is also unsure by about 0.2 eV (11 to 27%), from the choice of bonds. In films with a metal, a harder search moved values by up to 0.4 eV (about half their size), and a large molecule's typical ones by far more."], "members": [{"member": "Si–O", "r²SCAN+rVV10": -1.07, "r²SCAN": -0.76, "rev-vdW-DF2": -0.95, "PBE0-D3(BJ)": -0.97}, {"member": "Zr–O", "note": "M and X stay bonded.", "r²SCAN+rVV10": -0.77, "r²SCAN": -0.47, "rev-vdW-DF2": -0.52, "PBE0-D3(BJ)": -0.93}], "agreement": {"margin": 0.1, "all methods": {"on_each_member's_sign": {"agree": 2, "disagree": 0}, "on_each_pair's_order": {"agree": 0, "disagree": 0, "too_close_to_tell": 1}}, "r²SCAN against r²SCAN+rVV10": {"on_each_member's_sign": {"agree": 2, "disagree": 0}, "on_each_pair's_order": {"agree": 1, "disagree": 0}, "mean_difference": 0.305, "mean_absolute_difference_as_percent_of_the_mean_size": 33.2, "mean_absolute_difference_in_changes_between_members_as_percent_of_their_mean_size": 3.3}, "rev-vdW-DF2 against r²SCAN+rVV10": {"on_each_member's_sign": {"agree": 2, "disagree": 0}, "on_each_pair's_order": {"agree": 1, "disagree": 0}, "mean_difference": 0.185, "mean_absolute_difference_as_percent_of_the_mean_size": 20.1, "mean_absolute_difference_in_changes_between_members_as_percent_of_their_mean_size": 43.3}, "PBE0-D3(BJ) against r²SCAN+rVV10": {"on_each_member's_sign": {"agree": 2, "disagree": 0}, "on_each_pair's_order": {"agree": 0, "disagree": 0, "too_close_to_tell": 1}, "mean_difference": -0.03, "mean_absolute_difference_as_percent_of_the_mean_size": 14.1, "mean_absolute_difference_in_changes_between_members_as_percent_of_their_mean_size": 86.7}}}, {"quantity": "a typical top over the free gas, in eV", "methods_and_checks": ["Plane-wave PAW DFT in VASP 6.6.1, at Γ, in periodic amorphous cells with no surface, which a learned potential quenched or annealed and DFT relaxed. The learned potential PET-MAD searched the bonds, and r²SCAN+rVV10 repeated a few. The other methods are single points at its structures. A molecule H–Y splits across a bond M–X, to give M–Y and X–H. It reacts, with no second one to help it, and energies have no zero-point term. A top is a path's highest saddle, and its barrier counts from the lowest minimum found before it, inside the film. A lowest value is among the few bonds that DFT repeated, and a typical one is a mean over about three near the potential's median. Energies over the free gas include the strain of making room in a cell of fixed volume, which a surface would spare, and which can outweigh the bonds' own energies in a dense film or for a large molecule. At a metal, Y usually ends among several cations, of which M is only one and needn't be the nearest, so a film's different bonds can give much the same products. In a silicate X may have no second Si, so that the reaction there cuts no bridge between two Si. These reactions missed our thin check against measurements: the lowest energies of reaction were about 1.1 eV (530%) too low, the measured ones lay between our lowest and typical ones, and one of three orders was wrong. In small molecules all four functionals put such tops about 0.2 eV (15%) under CCSD(T)'s, so their agreement doesn't bound the error. A typical value is also unsure by about 0.2 eV (11 to 27%), from the choice of bonds. In films with a metal, a harder search moved values by up to 0.4 eV (about half their size), and a large molecule's typical ones by far more."], "members": [{"member": "Si–O", "note": "It's over 3 bonds. A doubt at one of them: The path's stretches weren't all joined by saddles' own descents, so it may have a further hump.", "r²SCAN+rVV10": 2.06, "r²SCAN": 2.39, "rev-vdW-DF2": 2.07, "PBE0-D3(BJ)": 2.07}, {"member": "Zr–O", "note": "It's over 3 bonds. M and X stay bonded at 2 of them. A doubt at one of them: With the gas taken from the path's start, the film relaxes to a form 0.23 eV over its first, so energies over the bare film may be too high by as much, and the barrier off by as much.", "r²SCAN+rVV10": 2.02, "r²SCAN": 2.33, "rev-vdW-DF2": 2.12, "PBE0-D3(BJ)": 2.04}], "agreement": {"margin": 0.1, "all methods": {"on_each_member's_sign": {"agree": 2, "disagree": 0}, "on_each_pair's_order": {"agree": 0, "disagree": 0, "too_close_to_tell": 1}}, "r²SCAN against r²SCAN+rVV10": {"on_each_member's_sign": {"agree": 2, "disagree": 0}, "on_each_pair's_order": {"agree": 0, "disagree": 0, "too_close_to_tell": 1}, "mean_difference": 0.32, "mean_absolute_difference_as_percent_of_the_mean_size": 15.7, "mean_absolute_difference_in_changes_between_members_as_percent_of_their_mean_size": null}, "rev-vdW-DF2 against r²SCAN+rVV10": {"on_each_member's_sign": {"agree": 2, "disagree": 0}, "on_each_pair's_order": {"agree": 0, "disagree": 0, "too_close_to_tell": 1}, "mean_difference": 0.055, "mean_absolute_difference_as_percent_of_the_mean_size": 2.7, "mean_absolute_difference_in_changes_between_members_as_percent_of_their_mean_size": null}, "PBE0-D3(BJ) against r²SCAN+rVV10": {"on_each_member's_sign": {"agree": 2, "disagree": 0}, "on_each_pair's_order": {"agree": 0, "disagree": 0, "too_close_to_tell": 1}, "mean_difference": 0.015, "mean_absolute_difference_as_percent_of_the_mean_size": 0.7, "mean_absolute_difference_in_changes_between_members_as_percent_of_their_mean_size": null}}}, {"quantity": "a typical energy of reaction, in eV", "methods_and_checks": ["Plane-wave PAW DFT in VASP 6.6.1, at Γ, in periodic amorphous cells with no surface, which a learned potential quenched or annealed and DFT relaxed. The learned potential PET-MAD searched the bonds, and r²SCAN+rVV10 repeated a few. The other methods are single points at its structures. A molecule H–Y splits across a bond M–X, to give M–Y and X–H. It reacts, with no second one to help it, and energies have no zero-point term. A top is a path's highest saddle, and its barrier counts from the lowest minimum found before it, inside the film. A lowest value is among the few bonds that DFT repeated, and a typical one is a mean over about three near the potential's median. Energies over the free gas include the strain of making room in a cell of fixed volume, which a surface would spare, and which can outweigh the bonds' own energies in a dense film or for a large molecule. At a metal, Y usually ends among several cations, of which M is only one and needn't be the nearest, so a film's different bonds can give much the same products. In a silicate X may have no second Si, so that the reaction there cuts no bridge between two Si. These reactions missed our thin check against measurements: the lowest energies of reaction were about 1.1 eV (530%) too low, the measured ones lay between our lowest and typical ones, and one of three orders was wrong. In small molecules all four functionals put such tops about 0.2 eV (15%) under CCSD(T)'s, so their agreement doesn't bound the error. A typical value is also unsure by about 0.2 eV (11 to 27%), from the choice of bonds. In films with a metal, a harder search moved values by up to 0.4 eV (about half their size), and a large molecule's typical ones by far more."], "members": [{"member": "Si–O", "note": "It's over 3 bonds.", "r²SCAN+rVV10": 0.97, "r²SCAN": 1.3, "rev-vdW-DF2": 1.05, "PBE0-D3(BJ)": 0.94}, {"member": "Zr–O", "note": "It's over 3 bonds. M and X stay bonded at 2 of them. A doubt at one of them: With the gas taken from the path's start, the film relaxes to a form 0.23 eV over its first, so energies over the bare film may be too high by as much, and the barrier off by as much.", "r²SCAN+rVV10": 0.89, "r²SCAN": 1.2, "rev-vdW-DF2": 1.03, "PBE0-D3(BJ)": 0.88}], "agreement": {"margin": 0.1, "all methods": {"on_each_member's_sign": {"agree": 2, "disagree": 0}, "on_each_pair's_order": {"agree": 0, "disagree": 0, "too_close_to_tell": 1}}, "r²SCAN against r²SCAN+rVV10": {"on_each_member's_sign": {"agree": 2, "disagree": 0}, "on_each_pair's_order": {"agree": 0, "disagree": 0, "too_close_to_tell": 1}, "mean_difference": 0.32, "mean_absolute_difference_as_percent_of_the_mean_size": 34.4, "mean_absolute_difference_in_changes_between_members_as_percent_of_their_mean_size": null}, "rev-vdW-DF2 against r²SCAN+rVV10": {"on_each_member's_sign": {"agree": 2, "disagree": 0}, "on_each_pair's_order": {"agree": 0, "disagree": 0, "too_close_to_tell": 1}, "mean_difference": 0.11, "mean_absolute_difference_as_percent_of_the_mean_size": 11.8, "mean_absolute_difference_in_changes_between_members_as_percent_of_their_mean_size": null}, "PBE0-D3(BJ) against r²SCAN+rVV10": {"on_each_member's_sign": {"agree": 2, "disagree": 0}, "on_each_pair's_order": {"agree": 0, "disagree": 0, "too_close_to_tell": 1}, "mean_difference": -0.02, "mean_absolute_difference_as_percent_of_the_mean_size": 2.2, "mean_absolute_difference_in_changes_between_members_as_percent_of_their_mean_size": null}}}]}